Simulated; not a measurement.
{"formula": "ThPaSbN2", "space_group": "I4mm", "property": "refractive index and optical absorption", "method": {"name": "r²SCAN by independent particles, moved to HSE06's gap, without excitons, local fields, phonons or spin–orbit coupling", "program": "dft", "known_error": "In our test on PbTe, whose gap spin–orbit coupling nearly closes, this method falsely made it a solar cell of 28% efficiency."}, "notes": ["If p, d or f levels of Pa and Sb form a band edge, spin–orbit coupling mixes them, which can brighten a weak or forbidden transition, though not one that parity forbids, and can shrink the spread between polarisations. r²SCAN misplaces the f levels of Pa, so the transitions from or to them are unreliable.", "The onsets share the error of HSE06's gap. In our three tests on gaps that end in an empty f level, HSE06 without spin–orbit coupling lay 0 to 1.1 eV above the measured optical gap.", "The remaining notes are on the crystal's structure and ground state.", "Few compounds of Pa have been made, so a missing competing phase is likelier than usual.", "The ground state's two gaps alone don't show whether spin–orbit coupling has inverted the bands.", "With spin–orbit coupling a gap in r²SCAN is usually too narrow, unless the bands are inverted, so it needn't be nearer the real one than the gap without."], "caution": "Some of these results are doubtful; see the notes after them.", "values": {"refractive_index_at_long_wavelengths": 4.2, "electronic_permittivity": 17.6, "refractive_index_at_589_nm": 4.16, "refractive_index_at_589_nm_by_polarisation": {"across c": 4.05, "along c": 4.4}, "birefringence_at_long_wavelengths": 0.715, "birefringence_at_589_nm": 0.354, "abbe_number": null, "onset_of_direct_absorption_at_1_per_μm_eV": 0.7, "onset_above_band_gap_eV": 0.06, "onset_of_direct_absorption_at_10_per_μm_eV": 0.91, "direct_absorption_at_589_nm_per_μm": 32, "efficiency_of_an_ideal_solar_cell_0.5_μm_thick_by_direct_absorption_percent": 20.0}, "structure": {"cell": {"a": 3.99, "c": 12.734}, "sites": [["Th", "2a", 0, 0, 0], ["Pa", "2a", 0, 0, 0.3161], ["Sb", "2a", 0, 0, 0.6606], ["N", "4b", 0, 0.5, 0.3984]], "relaxed_in": "r²SCAN", "starting_structure": "a calculated one from the Alexandria database"}, "ground_state": {"method": "r²SCAN", "program": "dft", "energy_above_hull_meV_per_atom": 0, "magnetic_order": "none"}, "notes_on_the_results": {"notes": ["Spin–orbit coupling takes much of HSE06's gap, so this spectrum, which lacks it, may be far from the real one.", "Every transition is moved up by 0.19 eV, which makes the least direct gap 0.66 eV, as in HSE06. The band gap in HSE06 is 0.63 eV, and without phonons nothing is absorbed between the two.", "The transition across r²SCAN's least direct gap, at Γ, is weak: its Kane energy 2|p|²/m is 0.30 eV, as a mean over polarisations (0.44 across c and 0.00 along c). That is summed over the 2 transitions within about 0.03 eV of the lowest. The first transition at that point whose mean Kane energy is 1 eV or more lies 0.25 eV higher.", "Some polarisation reaches 1 per μm at 0.69 eV, and at 1.16 eV all of them do, a spread of 0.47 eV. By axis, it is first reached at 0.69 eV across c and 1.16 eV along c.", "Up to 8 eV, the mean ε₂, smoothed by 0.1 eV, has peaks of 11 at 1.1 eV, 14 at 2.2 eV, 14 at 3.3 eV and 5.9 at 7.5 eV.", "Light of 589 nm lies above the direct gap, so the index there is the real part of a complex one, which we haven't tested and which can change fast with the wavelength. The mean index doesn't rise from 656 nm to 486, where it is 4.07 and 3.74, so it has no Abbe number.", "Sunlight (AM1.5G) offers 61.2 mA/cm² above the band gap of 0.63 eV, of which a film 500 nm thick on a mirror, with no reflection at its front, absorbs 59.8. With only the radiative loss of a perfect absorber with that gap, a film's efficiency would be 20.0%.", "Spin–orbit coupling, which is left out, narrows the least direct gap by 0.28 eV, and may move the onsets by as much. A solar cell's efficiency could be far from this one.", "Spin–orbit coupling may invert these bands, which would make this spectrum's edge false.", "The remaining notes are on the crystal's structure and ground state.", "In r²SCAN, a gap as narrow as this crystal's is often half the real one, or less."]}, "run_times": {"this_property": ["HSE06 single point with band energies (5 atoms, 147 k-points, bands at 3 k-points): 66 s on 16 vCPUs (Intel Xeon).", "HSE06 single point (5 atoms, 147 k-points): 22 s on 16 vCPUs (Intel Xeon).", "r²SCAN single point with independent-particle optics (5 atoms, 400 k-points, 200-point k-mesh for the optics, 70 bands, k·p interpolation between the k-points): 46 s on 4 vCPUs (Intel Xeon).", "r²SCAN single point with independent-particle optics (5 atoms, 400 k-points, 1 k-point for the optics, 31 empty bands): 24 s on 4 vCPUs (Intel Xeon).", "Together these used 28 vCPU-minutes."]}}